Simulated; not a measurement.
{"formula": "KSb2(PO4)(SO4)2", "space_group": "P-1", "property": "Seebeck coefficient against doping and temperature", "of": {"carriers": "holes"}, "method": {"name": "Boltzmann equation at a constant relaxation time, on r²SCAN's bands with spin–orbit coupling", "program": "The DFT code and BoltzTraP2 26.3.1", "known_error": "In our only tests with gaps over 1 eV in r²SCAN, on three oxides and TiCoSb, whose gaps reach 2.2 eV, it fell short of all 14 measured coefficients, typically by a third. Our checks add no k-points between the lines that a note describes, so a value can occasionally be off by several times what they show, above all where many bands cross near an edge, as in a supercell."}, "notes": ["Each mass is that of one parabolic band with as many holes and the same conductivity or Seebeck coefficient.", "The values without an axis are for grains of all orientations side by side. In so low a symmetry the axes are the conductivity's principal ones, which are found anew at each doping and temperature.", "While one sign of carrier conducts, the coefficient depends on how the relaxation time changes with energy, and not on its length. The second set of values has scattering in proportion to the density of states, which in doped crystals missed measurements by more, nearly always falling short, and sometimes had the wrong sign.", "The highest power factor is sought among the dopings of 10¹⁷ to 10²¹ per cm³ that give the coefficient the carriers' own sign, and leave the Fermi level within 0.5 eV of the gap.", "Doping only moves the Fermi level in the static crystal's bands, which is crude at 10²¹ per cm³. Phonon drag and polarons are left out, and whether the crystal can be so doped or so heated isn't calculated.", "The remaining notes are on the crystal's structure and ground state.", "The gap in r²SCAN is typically 20 to 30% too narrow, by our tests."], "caution": "Some of these results are doubtful; see the notes after them.", "structure": {"cell": {"a": 5.175, "b": 7.951, "c": 12.629, "alpha": 82.52, "beta": 87.62, "gamma": 86.72}, "sites": [["K", "2i", 0.2266, 0.3402, 0.1492], ["Sb", "2i", 0.2799, 0.2332, 0.4622], ["Sb", "2i", 0.3121, 0.1968, 0.8324], ["P", "2i", 0.2336, 0.5347, 0.6429], ["S", "2i", 0.2027, 0.8882, 0.3399], ["S", "2i", 0.2395, 0.7791, 0.0188], ["O", "2i", -0.0018, 0.6904, 0.0577], ["O", "2i", 0.0137, 0.3478, 0.36], ["O", "2i", 0.0715, 0.1074, 0.6877], ["O", "2i", 0.2102, 0.4263, 0.7529], ["O", "2i", 0.2224, 0.8321, 0.4557], ["O", "2i", 0.243, 0.9445, 0.0569], ["O", "2i", 0.2493, 0.4357, 0.5476], ["O", "2i", 0.2708, 0.7799, 0.9042], ["O", "2i", 0.3135, 0.0559, 0.3112], ["O", "2i", 0.3543, 0.7611, 0.2803], ["O", "2i", 0.4643, 0.667, 0.072], ["O", "2i", 0.475, 0.6385, 0.6444]], "relaxed_in": "r²SCAN", "starting_structure": "a calculated one from the Materials Project"}, "values": {"net_doping_per_cm3": [1e+18, 1e+19, 1e+20, 1e+21], "seebeck_coefficient_microvolt_per_K": {"300 K": [719, 521, 323, 124], "600 K": [763, 564, 366, 164], "900 K": [787, 589, 390, 189]}, "seebeck_coefficient_with_scattering_by_density_of_states_microvolt_per_K": {"300 K": [699, 500, 304, 124], "600 K": [777, 579, 381, 189], "900 K": [808, 609, 411, 212]}, "seebeck_coefficient_by_axis_microvolt_per_K": {"best conducting": {"300 K": [723, 524, 326, 125], "600 K": [762, 563, 364, 162], "900 K": [783, 585, 386, 185]}, "second": {"300 K": [717, 519, 321, 130], "600 K": [780, 582, 384, 186], "900 K": [810, 612, 414, 214]}, "third": {"300 K": [709, 510, 312, 109], "600 K": [741, 543, 344, 137], "900 K": [764, 565, 366, 164]}}, "conductivity_over_relaxation_time_1e18_per_ohm_m_s": {"300 K": [0.0055, 0.055, 0.54, 4.7], "600 K": [0.004, 0.04, 0.39, 3.5], "900 K": [0.0032, 0.032, 0.32, 2.9]}, "conductivity_over_relaxation_time_by_axis_1e18_per_ohm_m_s": {"best conducting": {"300 K": [0.011, 0.11, 1.1, 9.5], "600 K": [0.0079, 0.079, 0.78, 7.0], "900 K": [0.0063, 0.063, 0.63, 5.7]}, "second": {"300 K": [0.0032, 0.032, 0.31, 2.7], "600 K": [0.0025, 0.025, 0.24, 2.3], "900 K": [0.0022, 0.022, 0.22, 2.1]}, "third": {"300 K": [0.0025, 0.025, 0.24, 2.0], "600 K": [0.0016, 0.016, 0.16, 1.3], "900 K": [0.0012, 0.012, 0.11, 0.99]}}, "fermi_level_below_the_valence_band_top_eV": {"300 K": [-0.16, -0.1, -0.04, 0.03], "600 K": [-0.37, -0.25, -0.13, 0.0], "900 K": [-0.59, -0.41, -0.23, -0.04]}, "conductivity_mass_in_electron_masses": {"300 K": [5.1, 5.1, 5.2, 6.0], "600 K": [7.1, 7.1, 7.2, 8.0], "900 K": [8.7, 8.7, 8.8, 9.6]}, "seebeck_mass_in_electron_masses": {"300 K": [5.8, 5.7, 5.7, 4.7], "600 K": [4.0, 4.0, 4.0, 3.5], "900 K": [3.2, 3.2, 3.2, 2.9]}, "highest_power_factor_over_relaxation_time_1e10_W_per_m_K2_s": {"300 K": 8.7, "600 K": 9.9, "900 K": 11}, "doping_at_that_power_factor_per_cm3": {"300 K": 5e+20, "600 K": 7e+20, "900 K": 1e+21}, "seebeck_coefficient_at_that_power_factor_microvolt_per_K": {"300 K": 187, "600 K": 195, "900 K": 193}, "gap_of_these_bands_eV": 4.7}, "ground_state": {"method": "r²SCAN", "program": "dft", "energy_above_hull_meV_per_atom": 0, "magnetic_order": "none"}, "notes_on_the_results": {"notes": ["The holes are so heavy that they may hop rather than move in bands, which the calculation assumes.", "The bands have a gap of 4.70 eV, against a gap of 4.77 eV without spin–orbit coupling.", "The sums count the calculated bands' states within 1.2 eV of the band edges, with BoltzTraP2's limit on the Fermi function's argument (fd._FD_XMAX) set to 60. For the second set, our script finds the mean squared velocity at each energy in bins of 0.005 meV, on up to eight randomly shifted k-meshes.", "BoltzTraP2 interpolated the bands from 604 k-points that symmetry leaves distinct, and misses further points near the edges by about 1 meV. The crystal's lattice planes lie up to 12.5 Å apart, so each k-point near a band edge was put on a line of 12 across the zone, at right angles to those planes. As a check, the sums were repeated with lines of half as many, and with a Fourier series that is smoother from one line to the next, each time with other random shifts. That changes the given tables of Seebeck coefficients and conductivities by 3% or less, with a coefficient's size taken as at least 86 μV/K and at most 500."]}, "run_times": {"this_property": ["r²SCAN+SOC single point with band energies, 4 runs (36 atoms, 24 k-points): from 43 s (bands at 7 k-points) to 6.5 min (bands at 117 k-points) on 16 vCPUs (Intel Xeon), summing to 11 min.", "r²SCAN+SOC single point with band energies, 3 runs (36 atoms, 24 k-points, bands at 122 k-points): 3.8 to 7.5 min each on 16 vCPUs (Intel Xeon), summing to 16 min.", "BoltzTraP2, band interpolation and Boltzmann transport, 3 runs (36 atoms, 22 bands): from 17 s to 21 s (both of those: 604 irreducible k-points) on 4 vCPUs (AMD EPYC), summing to 59 s.", "Together these used 7.3 vCPU-hours."]}}